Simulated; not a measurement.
{"formula": "Ba2(CN2)Cl2", "space_group": "C2/m", "property": "refractive index and optical absorption", "method": {"name": "r²SCAN+rVV10 by independent particles, moved to HSE06's gap, without excitons, local fields, phonons or spin–orbit coupling", "program": "dft", "known_error": "In our tests on 54 crystals with direct gaps over 1.2 eV, it missed the refractive index measured below the gap by 3% on average, while Abbe numbers were about a quarter too high, and absorption near the edge was often only half the measured."}, "notes": ["Local fields, which are strong in a molecule or a molecular ion, would lower the index most along its bonds, and can halve the birefringence.", "The onsets rest on HSE06's gap, which is too narrow in such halides, and leave out excitons, which lower a real edge and so take back part of that error. In our tests on five, that gap lay from 1.5 eV under the measured edge of absorption to 0.3 above it.", "Coordinates of k are in the reciprocal axes of the conventional cell.", "The remaining notes are on the crystal's structure and ground state.", "The gap in r²SCAN+rVV10 is typically 20 to 30% too narrow, by our tests."], "structure": {"cell": {"a": 10.008, "b": 4.559, "c": 7.557, "beta": 97.31}, "sites": [["Ba", "4i", 0.3224, 0, 0.229], ["C", "2a", 0, 0, 0], ["N", "4i", 0.1119, 0, 0.9485], ["Cl", "4i", 0.3662, 0, 0.6519]], "relaxed_in": "r²SCAN+rVV10", "starting_structure": "a calculated one, made by putting other elements into a structure from the Materials Project or the Crystallography Open Database and relaxing it with the learned potential PET-OMat"}, "values": {"refractive_index_at_long_wavelengths": 1.77, "electronic_permittivity": 3.12, "refractive_index_at_589_nm": 1.8, "refractive_index_at_589_nm_by_polarisation": {"along b": 1.71, "at 25° from c": 1.71, "at 17° from a": 1.95}, "birefringence_at_long_wavelengths": 0.222, "birefringence_at_589_nm": 0.244, "abbe_number": 37, "onset_of_direct_absorption_at_1_per_μm_eV": 5.39, "onset_above_band_gap_eV": 0.19, "onset_of_direct_absorption_at_10_per_μm_eV": 5.53, "direct_absorption_at_589_nm_per_μm": 0, "efficiency_of_an_ideal_solar_cell_0.5_μm_thick_by_direct_absorption_percent": 0.0}, "ground_state": {"method": "r²SCAN+rVV10", "program": "dft", "energy_above_hull_meV_per_atom": 0, "magnetic_order": "none"}, "notes_on_the_results": {"notes": ["Every transition is moved up by 0.91 eV, which makes the least direct gap 5.38 eV, as in HSE06. The band gap in HSE06 is 5.20 eV, and without phonons nothing is absorbed between the two.", "The transition across r²SCAN+rVV10's least direct gap, at a point near k = (1, 0.25, 0), is weak: its Kane energy 2|p|²/m is 0.52 eV, as a mean over polarisations. That is summed over the 2 transitions within about 0.03 eV of the lowest. The first transition at that point whose mean Kane energy is 1 eV or more lies 1.07 eV higher.", "Some polarisation reaches 1 per μm at 5.38 eV, and at 5.57 eV all of them do, a spread of 0.18 eV. The first polarisation lies along a and the last along b, 90° apart.", "Up to 12 eV, the mean ε₂, smoothed by 0.1 eV, has peaks of 2.3 at 6.5 eV, 4.3 at 8.5 eV and 4.3 at 9.4 eV."]}, "run_times": {"this_property": ["HSE06 single point with band energies (7 atoms, 30 k-points, bands at 5 k-points): 7 s on 16 vCPUs (Intel Xeon).", "r²SCAN+rVV10 single point with independent-particle optics (7 atoms, 96 k-points, 24-point k-mesh for the optics, 66 bands, k·p interpolation between the k-points): 12 s on 4 vCPUs (AMD EPYC).", "r²SCAN+rVV10 single point with independent-particle optics (7 atoms, 96 k-points, 1 k-point for the optics, 27 empty bands): 11 s on 4 vCPUs (AMD EPYC).", "Together these used 3.4 vCPU-minutes."]}}